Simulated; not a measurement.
{"formula": "SrZn5", "space_group": "P6/mmm", "property": "phonon spectrum", "method": {"name": "harmonic phonons by finite displacements in r²SCAN", "program": "The DFT code for the forces and phonopy 4.13 for the interpolation, with our own scripts for the force constants and sums", "known_error": "In our tests on crystals that r²SCAN makes metals without moments, the entropy at 298 K was typically 2% from the measured one and at worst 13% too low (13 crystals), the highest optical frequency at Γ, without any longitudinal shift, typically 4% and at worst 14% (14), and the zone's boundary wasn't tested."}, "notes": ["The force constants are from frozen waves at 6 distinct wavevectors, on a superlattice that is at least 10 Å across.", "The electrons are smeared by 0.15 eV, which weakens any anomaly that comes from the Fermi surface.", "The sums over the modes are given whether or not the crystal survives to each temperature, and leave out anharmonicity, thermal expansion and the electrons' part.", "The k-points can move a metal's low modes far: in our tests a denser mesh raised one by half in one metal, and made a large imaginary one real in another.", "An instability that the Fermi surface causes between the calculated wavevectors could be missed, as could a weak one to a uniform strain.", "The Debye temperature is that of a Debye spectrum with the same mean frequency, and can lie far from the usual one, which rests on the sound waves.", "The dispersion's lines are in the reciprocal axes of the conventional cell, and run from Γ up to the wave that doubles the primitive cell. A point with * is interpolated, which is least sure for the lowest branches, and can make a real mode imaginary.", "The remaining notes are on the crystal's structure and ground state.", "A real form can lie above another if it is made at high pressure or temperature. DFT can also misrank two forms, as r²SCAN puts rutile above anatase, and hcp Co above bcc."], "structure": {"cell": {"a": 5.476, "c": 4.2}, "sites": [["Sr", "1a", 0, 0, 0], ["Zn", "2c", "1/3", "2/3", 0], ["Zn", "3g", 0.5, 0, 0.5]], "relaxed_in": "r²SCAN", "starting_structure": "a calculated one from the Materials Project"}, "values": {"has_imaginary_modes": false, "highest_frequency_cm-1": 222, "optical_frequencies_at_gamma_cm-1": [94, 94, 96, 100, 120, 120, 132, 132, 138, 138, 149, 171, 171, 182, 213], "frequencies_at_zone_boundary_cm-1": {"L": [53, 72, 84, 84, 92, 95, 102, 108, 109, 115, 121, 124, 139, 168, 171, 180, 186, 204], "M": [59, 69, 82, 86, 89, 90, 94, 100, 102, 111, 135, 138, 138, 149, 165, 172, 184, 198], "A": [76, 76, 88, 88, 93, 93, 99, 108, 117, 125, 125, 151, 156, 159, 159, 171, 171, 222]}, "dispersion_cm-1": {"(ζ, 0, 0)": {"ζ = 0": [0, 0, 0, 94, 94, 96, 100, 120, 120, 132, 132, 138, 138, 149, 171, 171, 182, 213], "ζ = 1/8*": [17, 22, 33, 93, 94, 96, 98, 116, 116, 129, 134, 136, 138, 158, 168, 171, 180, 212], "ζ = 1/4*": [34, 42, 64, 90, 94, 94, 95, 106, 111, 116, 136, 138, 140, 161, 169, 171, 174, 208], "ζ = 3/8*": [50, 59, 86, 89, 91, 91, 95, 98, 104, 107, 138, 138, 141, 152, 168, 172, 179, 202], "ζ = 1/2": [59, 69, 82, 86, 89, 90, 94, 100, 102, 111, 135, 138, 138, 149, 165, 172, 184, 198]}, "(ζ, ζ, 0)": {"ζ = 0": [0, 0, 0, 94, 94, 96, 100, 120, 120, 132, 132, 138, 138, 149, 171, 171, 182, 213], "ζ = 1/6*": [39, 48, 73, 90, 91, 93, 95, 105, 107, 111, 135, 138, 143, 160, 169, 172, 173, 206], "ζ = 1/4*": [58, 67, 83, 89, 91, 94, 95, 95, 96, 108, 135, 139, 145, 157, 160, 168, 183, 198], "ζ = 1/3*": [73, 73, 82, 82, 89, 90, 91, 91, 97, 116, 134, 140, 149, 149, 163, 163, 191, 191], "ζ = 1/2": [59, 69, 82, 86, 89, 90, 94, 100, 102, 111, 135, 138, 138, 149, 165, 172, 184, 198]}, "(0, 0, ζ)": {"ζ = 0": [0, 0, 0, 94, 94, 96, 100, 120, 120, 132, 132, 138, 138, 149, 171, 171, 182, 213], "ζ = 1/8*": [26, 26, 45, 93, 93, 97, 99, 111, 111, 131, 131, 140, 146, 146, 170, 170, 193, 209], "ζ = 1/4": [50, 50, 84, 92, 92, 99, 101, 101, 102, 128, 129, 129, 158, 158, 167, 167, 197, 209], "ζ = 3/8*": [67, 67, 90, 90, 95, 95, 99, 103, 120, 125, 126, 126, 162, 162, 167, 167, 178, 219], "ζ = 1/2": [76, 76, 88, 88, 93, 93, 99, 108, 117, 125, 125, 151, 156, 159, 159, 171, 171, 222]}}, "density_of_states": {"bin_width_cm-1": 20, "percent_of_modes": [0, 1, 4, 8, 25, 15, 14, 10, 11, 8, 4, 0]}, "mean_frequency_cm-1": 122, "mean_frequency_by_element_cm-1": {"Sr": 121, "Zn": 122}, "debye_temperature_of_the_mean_frequency_K": 234, "widest_gap_cm-1": 0, "zero_point_energy_meV_per_atom": 22.7, "vibrational_free_energy_meV_per_atom": {"50 K": 22, "100 K": 16, "200 K": -8, "298 K": -44, "600 K": -200, "1000 K": -466}, "vibrational_entropy_J_per_K_mol_atoms": {"50 K": 5.1, "100 K": 15.7, "200 K": 30.6, "298 K": 40.1, "600 K": 57.3, "1000 K": 69.9}, "isochoric_heat_capacity_J_per_K_mol_atoms": {"50 K": 10.6, "100 K": 19.2, "200 K": 23.3, "298 K": 24.2, "600 K": 24.7, "1000 K": 24.9}, "isochoric_specific_heat_at_298_K_J_per_g_K": 0.35, "mean_on_site_force_constant_N_per_m": {"Sr": 84, "Zn": 64}, "rms_displacement_along_one_axis_at_298_K_Å": {"Sr": 0.096, "Zn": 0.108}, "rms_displacement_along_one_axis_at_0_K_Å": {"Sr": 0.043, "Zn": 0.049}, "rms_displacement_by_axis_at_298_K_Å": {"Sr": {"c": 0.101, "perpendicular to c": 0.094}, "Zn": {"c": 0.093, "perpendicular to c": 0.115}}}, "ground_state": {"method": "r²SCAN", "program": "dft", "energy_above_hull_meV_per_atom": 27, "magnetic_order": "none"}, "notes_on_the_results": {"notes": ["The zone's boundary is listed only where a wave doubles the cell. The softest mode there has 75% of its kinetic energy on Zn and 25% on Sr, and moves the atoms mostly perpendicular to c. Zn moves furthest.", "The spectrum has no gap wider than 6 cm⁻¹.", "The remaining notes are on the crystal's structure and ground state.", "The crystal lies 27 meV per atom above another structure of this formula, a measured one (COD 2310336) in space group Pnma."]}, "run_times": {"this_property": ["r²SCAN single point (6 atoms, 1,200 k-points): 9 s on 4 vCPUs (Intel Xeon).", "r²SCAN single point, 20 runs: from 15 s (6 atoms, 1,200 k-points) to 5.8 min (24 atoms, 300 k-points) on 16 vCPUs, summing to 31 min.", "phonopy, phonon spectrum and thermal properties from given force constants (6 atoms): 3 s on 4 vCPUs (Intel Xeon).", "phonopy, phonon density of states from given force constants (6 atoms): 2 s on 4 vCPUs (Intel Xeon).", "phonopy, phonon dispersion from given force constants (6 atoms): 2 s on 4 vCPUs (Intel Xeon).", "Together these used 8.3 vCPU-hours."]}}